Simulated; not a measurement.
{"material": "amorphous SiO₂/largely crystalline HfO₂ with an oxide layer of 50% Nd and 50% W", "family": "dipole layers between amorphous silica and largely crystalline hafnia", "design": {"dopant": "W", "codopant": "Nd", "share": 50}, "added_cations_1e14_per_cm2": {"Nd": 3.63, "W": 3.63}, "method": "Learned potentials made this structure. NEP89 quenched the two films, and PET-MAD relaxed them, and then, with every mass set to 25 u, melted the middle of the stack at 5000 K, held it at 3200 K for 4.5 ps, cooled it to 1400 K in 9 ps and then to 100 K, and relaxed it. r²SCAN in our DFT code at 500 eV (PAW, Γ point, dipole correction) then relaxed it for up to 12 steps, towards 0.12 eV/Å. Atoms tagged 0 stayed where the potentials put them, and those tagged 2 moved as one body. The undoped stacks' and crystalline oxides' values were calculated beforehand in our DFT code, with the same PAW files. A threshold shift is the vacuum step of a blank, which is the same stack with a layer of HfO₂, less this stack's. The learned potential is poor for open 4f shells, so it melted La in place of Nd, and only the DFT relaxation tells the two apart. There Nd is trivalent, with its 4f electrons held in the core, so their levels are left out of the gap.", "check_against_measurements": "This method missed its check: for six elements, differences between mean shifts were 0.32 V off, where 0.25 was allowed and predicting no change gives 0.44. That supports a large change's direction, and not its size. The other quantities are unchecked. No measured shift was compared for Nd. No measured shift was compared for W.", "limits": "There is no silicon channel, gate metal or fixed charge, and the layer was put at the interface by hand. The potentials have no explicit long-range electrostatics. PET-MAD's energies favour large dipoles more than r²SCAN's do, so it probably exaggerates differences between layers. The slab's free faces can set its gap. The melt's height is fixed by an assumed volume for each oxide, which the added thickness mostly repeats.", "note": "This is one small glass. Its step scatters from glass to glass by 0.6 to 1.2 V, depending on the layer, so only the mean of many is a prediction. A state's shares are as our DFT code divides it among the atoms, and another division would give other shares.", "caution": "Some of these results are doubtful; see the notes after them.", "zero_of_the_shifts": "The blank only adds HfO₂ to HfO₂, which should shift nothing, yet its vacuum step lies 0.26 ± 0.05 V from that of the stack with no layer, for an unknown cause. So the zero of these shifts is unsure by about that much, and those from the blank were mostly more negative than the measured ones.", "threshold_shift_of_all_cells_V": {"mean": -0.322, "standard_error": 0.081, "cells": 128, "mean_from_the_stack_with_no_layer": -0.058}, "r2SCAN": {"vacuum_step_hafnia_less_silica_eV": -2.511, "slab_gap_eV": 2.777, "highest_filled_state_shares": {"O": 0.95, "Si": 0.04, "Hf": 0.0, "W": 0.0, "Nd": 0.01}, "lowest_empty_state_shares": {"O": 0.37, "Si": 0.0, "Hf": 0.08, "W": 0.54, "Nd": 0.01}, "threshold_shift_V": 0.67, "largest_force_left_eV_per_angstrom": 1.17, "dopants": {"Nd": {"effective_coordination_number": 5.76, "oxygen_bond_angstrom": 2.408, "share_of_its_oxygens_on_Si": 0.35, "share_of_its_oxygens_on_Hf": 0.61}, "W": {"effective_coordination_number": 4.39, "oxygen_bond_angstrom": 1.831, "share_of_its_oxygens_on_Si": 0.11, "share_of_its_oxygens_on_Hf": 0.67}}, "Si_O_Si_bridges": 42, "oxygens_on_one_Si": 12, "O_O_bonds": 0}, "structure_from_the_learned_potentials": {"cell_angstrom": [10.5, 10.5, 30.0], "elements": "O Si O Si O O Si Si O Si O Si O O O O Si O O O O Si Si O O O Si O O O O O Si O O O O Si O O O O Si O O Si Si Si O O O Si O O Si O O O O O O Si Si O O O O O Si Si Si Si O Hf O O Hf O O O Hf Hf O O O Hf O Hf O Hf O O Hf O O O O Hf O O O O O Hf Hf O O Hf Hf O O Hf Hf O Hf O O Hf O O O O O O O O Hf O Hf O Hf O O O O O O Hf O O O Hf Hf Hf W O Nd O O W O O O O O Nd O O O O O O O O O W O Nd W Nd", "tags": "00111000011111000101011110011001010101110110101111110011011000000000001111222222211212111121222212111111212122222222212111122221112212121111211111111111111111111111111111", "positions_angstrom": [[10.264, 2.8, 5.335], [2.263, 7.018, 6.88], [3.731, 7.417, 12.865], [8.713, 5.344, 18.051], [4.438, 7.548, 10.352], [3.798, 2.827, 8.125], [10.419, 5.594, 7.375], [8.931, 3.667, 5.844], [3.517, 6.931, 5.877], [4.998, 7.682, 11.867], [5.962, 1.678, 9.592], [4.321, 2.13, 9.543], [7.732, 4.514, 11.893], [7.205, 9.952, 10.526], [2.628, 7.058, 8.46], [5.298, 7.05, 7.7], [6.586, 6.3, 8.293], [10.475, 1.574, 13.283], [7.691, 7.498, 8.358], [8.685, 6.592, 10.584], [1.378, 5.684, 6.696], [1.555, 1.519, 13.29], [6.957, 9.853, 12.126], [9.153, 2.597, 9.868], [0.48, 0.503, 10.439], [4.754, 1.205, 6.183], [3.985, 2.627, 6.52], [8.588, 0.337, 8.667], [2.29, 0.338, 12.3], [5.816, 10.239, 8.154], [1.142, 0.468, 5.966], [7.828, 8.841, 13.093], [9.658, 3.0, 8.405], [6.936, 0.802, 12.776], [2.437, 2.69, 5.972], [1.43, 6.103, 13.522], [10.167, 6.987, 8.152], [7.323, 5.804, 11.097], [4.064, 3.245, 10.672], [9.567, 5.552, 16.707], [7.506, 3.908, 5.058], [2.306, 9.007, 10.405], [6.94, 0.354, 9.182], [3.308, 9.922, 7.276], [3.648, 4.934, 12.579], [5.055, 7.336, 6.113], [2.079, 0.085, 10.685], [9.056, 7.451, 9.259], [6.44, 5.604, 9.738], [7.538, 8.45, 16.403], [9.646, 8.833, 9.809], [2.67, 6.205, 12.507], [1.452, 8.335, 6.372], [1.031, 9.946, 8.372], [2.846, 7.543, 9.983], [3.272, 0.902, 9.903], [5.306, 8.948, 5.89], [2.134, 6.473, 10.989], [6.342, 6.792, 12.025], [5.923, 6.235, 5.248], [10.247, 4.506, 8.558], [1.723, 9.815, 6.95], [6.281, 4.722, 5.819], [6.855, 5.044, 7.308], [4.933, 3.802, 5.891], [8.547, 2.899, 7.227], [9.44, 5.187, 6.154], [0.447, 2.175, 7.82], [0.943, 2.064, 6.251], [4.836, 10.209, 6.848], [3.616, 3.361, 12.237], [10.117, 10.264, 9.232], [0.196, 2.248, 20.724], [0.825, 9.208, 19.574], [0.605, 6.387, 24.879], [0.6, 8.828, 24.94], [9.355, 2.441, 24.518], [2.351, 6.436, 22.92], [4.101, 6.386, 24.877], [2.352, 1.188, 22.936], [2.351, 7.682, 24.509], [0.125, 5.999, 14.978], [0.663, 10.434, 21.277], [9.351, 9.161, 23.127], [8.071, 2.729, 16.579], [5.854, 2.44, 24.518], [3.9, 5.102, 21.178], [5.949, 1.872, 20.994], [2.318, 0.055, 19.3], [2.519, 6.61, 20.766], [5.849, 6.44, 22.919], [9.328, 9.231, 20.034], [0.604, 5.023, 23.402], [2.352, 3.906, 23.121], [7.603, 8.829, 24.942], [0.602, 3.585, 24.937], [7.176, 7.904, 21.062], [9.352, 7.684, 24.51], [4.184, 7.75, 20.784], [3.2, 8.77, 16.887], [9.468, 7.508, 14.644], [0.477, 1.918, 16.695], [7.965, 2.465, 21.005], [9.094, 7.325, 20.926], [4.102, 10.275, 23.418], [5.768, 8.353, 14.692], [9.355, 6.436, 22.923], [9.16, 0.742, 20.717], [7.603, 10.276, 23.421], [5.854, 3.911, 23.123], [7.604, 1.143, 24.895], [2.353, 2.438, 24.518], [0.602, 10.275, 23.419], [9.356, 3.906, 23.119], [7.606, 5.023, 23.4], [0.606, 1.141, 24.895], [4.1, 8.827, 24.939], [9.514, 3.882, 20.779], [4.104, 1.141, 24.894], [2.076, 2.896, 12.541], [1.992, 7.668, 18.895], [2.275, 2.638, 19.009], [3.183, 5.646, 18.823], [5.853, 9.165, 23.131], [7.606, 3.586, 24.933], [5.853, 1.192, 22.936], [5.852, 7.683, 24.509], [8.797, 1.137, 18.696], [5.406, 8.84, 16.717], [0.684, 7.678, 20.954], [4.102, 5.022, 23.402], [2.351, 9.161, 23.127], [7.282, 0.026, 21.299], [9.353, 1.187, 22.937], [0.572, 5.082, 21.262], [7.6, 6.388, 24.873], [4.355, 0.042, 21.306], [2.167, 1.444, 20.725], [6.047, 1.096, 19.174], [7.969, 5.268, 21.295], [4.102, 3.584, 24.934], [6.534, 2.66, 18.042], [3.822, 3.758, 19.323], [5.673, 9.241, 20.552], [7.57, 7.846, 14.721], [0.233, 9.843, 17.65], [4.607, 0.47, 13.838], [4.926, 0.192, 16.237], [7.221, 4.891, 17.405], [7.917, 4.237, 15.479], [5.404, 9.248, 12.172], [4.586, 2.487, 13.139], [7.289, 6.065, 14.93], [3.965, 2.503, 20.934], [5.961, 3.681, 19.704], [8.69, 2.48, 12.096], [4.645, 2.968, 17.569], [2.391, 1.19, 14.683], [4.666, 6.737, 16.933], [8.792, 0.252, 15.76], [1.779, 6.317, 16.261], [9.217, 4.051, 18.864], [5.709, 8.74, 18.671], [9.437, 4.357, 14.456], [8.7, 6.584, 19.084], [9.71, 0.761, 17.117], [6.822, 3.486, 14.427], [2.768, 1.09, 17.064], [2.955, 7.028, 17.382], [5.995, 6.064, 20.31]]}, "structure_after_r2SCAN": {"cell_angstrom": [10.5, 10.5, 30.0], "elements": "O Si O Si O O Si Si O Si O Si O O O O Si O O O O Si Si O O O Si O O O O O Si O O O O Si O O O O Si O O Si Si Si O O O Si O O Si O O O O O O Si Si O O O O O Si Si Si Si O Hf O O Hf O O O Hf Hf O O O Hf O Hf O Hf O O Hf O O O O Hf O O O O O Hf Hf O O Hf Hf O O Hf Hf O Hf O O Hf O O O O O O O O Hf O Hf O Hf O O O O O O Hf O O O Hf Hf Hf W O Nd O O W O O O O O Nd O O O O O O O O O W O Nd W Nd", "tags": "00111000011111000101011110011001010101110110101111110011011000000000001111222222211212111121222212111111212122222222212111122221112212121111211111111111111111111111111111", "positions_angstrom": [[10.264, 2.8, 5.335], [2.263, 7.018, 6.88], [3.761, 7.57, 12.851], [8.54, 5.914, 17.82], [4.452, 7.649, 10.34], [3.798, 2.827, 8.125], [10.419, 5.594, 7.375], [8.931, 3.667, 5.844], [3.517, 6.931, 5.877], [5.03, 7.819, 11.846], [5.991, 1.735, 9.522], [4.368, 2.211, 9.541], [7.651, 4.564, 11.914], [7.194, 10.023, 10.482], [2.628, 7.058, 8.46], [5.298, 7.05, 7.7], [6.586, 6.3, 8.293], [10.467, 1.733, 13.189], [7.691, 7.498, 8.358], [8.705, 6.59, 10.575], [1.378, 5.684, 6.696], [1.539, 1.667, 13.156], [6.901, 10.079, 12.066], [9.128, 2.588, 9.846], [0.488, 0.555, 10.4], [4.754, 1.205, 6.183], [3.985, 2.627, 6.52], [8.605, 0.348, 8.621], [2.281, 0.426, 12.267], [5.816, 10.239, 8.154], [1.142, 0.468, 5.966], [7.906, 9.273, 13.083], [9.658, 3.0, 8.405], [6.816, 1.09, 12.569], [2.437, 2.69, 5.972], [1.378, 6.452, 13.513], [10.167, 6.987, 8.152], [7.309, 5.869, 11.098], [4.176, 3.354, 10.659], [9.484, 6.175, 16.556], [7.506, 3.908, 5.058], [2.358, 9.119, 10.346], [6.959, 0.402, 9.124], [3.308, 9.922, 7.276], [3.529, 5.115, 12.539], [5.055, 7.336, 6.113], [2.093, 0.176, 10.643], [9.06, 7.462, 9.253], [6.424, 5.635, 9.748], [7.468, 9.201, 16.728], [9.645, 8.851, 9.808], [2.627, 6.426, 12.499], [1.452, 8.335, 6.372], [1.031, 9.946, 8.372], [2.864, 7.639, 9.946], [3.309, 1.007, 9.932], [5.306, 8.948, 5.89], [2.09, 6.654, 10.986], [6.397, 6.96, 11.979], [5.923, 6.235, 5.248], [10.247, 4.506, 8.558], [1.723, 9.815, 6.95], [6.281, 4.722, 5.819], [6.855, 5.044, 7.308], [4.933, 3.802, 5.891], [8.547, 2.899, 7.227], [9.44, 5.187, 6.154], [0.447, 2.175, 7.82], [0.943, 2.064, 6.251], [4.836, 10.209, 6.848], [3.651, 3.556, 12.194], [10.122, 10.275, 9.219], [-0.144, 2.829, 20.452], [0.609, 9.772, 19.323], [0.313, 6.978, 24.579], [0.308, 9.42, 24.64], [9.062, 3.032, 24.218], [2.059, 7.027, 22.62], [3.808, 6.977, 24.577], [2.06, 1.78, 22.636], [2.059, 8.273, 24.209], [0.003, 6.688, 14.864], [0.38, 11.037, 20.984], [9.059, 9.752, 22.827], [7.476, 3.358, 16.007], [5.562, 3.032, 24.218], [3.616, 5.668, 20.884], [5.671, 2.413, 20.616], [1.964, 0.747, 18.99], [2.337, 7.262, 20.517], [5.556, 7.031, 22.619], [9.101, 9.774, 19.758], [0.312, 5.615, 23.102], [2.06, 4.498, 22.821], [7.31, 9.42, 24.642], [0.31, 4.177, 24.636], [6.98, 8.429, 20.879], [9.06, 8.276, 24.21], [3.966, 8.334, 20.796], [3.096, 9.64, 16.801], [9.704, 8.486, 14.827], [0.224, 2.162, 16.337], [7.674, 2.988, 20.637], [8.884, 7.882, 20.674], [3.81, 10.867, 23.118], [6.001, 9.504, 14.789], [9.062, 7.028, 22.623], [8.889, 1.3, 20.37], [7.311, 10.868, 23.12], [5.561, 4.503, 22.823], [7.311, 1.735, 24.595], [2.06, 3.03, 24.218], [0.31, 10.867, 23.119], [9.064, 4.498, 22.819], [7.313, 5.614, 23.1], [0.313, 1.733, 24.595], [3.808, 9.418, 24.638], [9.165, 4.458, 20.484], [3.811, 1.732, 24.594], [2.128, 2.978, 12.376], [1.956, 8.347, 18.74], [1.886, 3.403, 18.806], [3.399, 6.45, 18.522], [5.561, 9.756, 22.831], [7.314, 4.177, 24.633], [5.56, 1.784, 22.636], [5.559, 8.274, 24.209], [8.678, 1.526, 18.263], [5.457, 9.664, 16.709], [0.484, 8.277, 20.704], [3.81, 5.614, 23.101], [2.059, 9.753, 22.827], [7.017, 0.591, 20.999], [9.061, 1.779, 22.637], [0.182, 5.697, 20.977], [7.308, 6.98, 24.573], [4.126, 0.622, 21.004], [1.828, 2.116, 20.417], [5.799, 1.602, 18.791], [7.627, 5.788, 21.012], [3.809, 4.175, 24.634], [5.988, 3.06, 17.479], [3.522, 4.414, 19.047], [5.437, 9.728, 20.44], [7.87, 8.904, 14.921], [0.02, 10.071, 17.301], [4.613, 0.804, 13.749], [4.962, 1.066, 16.297], [7.038, 5.628, 17.127], [7.579, 5.099, 15.263], [5.396, 9.394, 12.193], [4.656, 2.862, 13.214], [7.459, 7.196, 14.94], [3.698, 3.068, 20.579], [5.65, 4.196, 19.233], [8.667, 2.595, 11.99], [4.118, 3.553, 17.218], [2.374, 1.416, 14.564], [4.584, 7.608, 16.416], [8.579, 0.456, 15.328], [1.688, 7.117, 16.121], [8.976, 4.559, 18.55], [5.38, 8.995, 18.653], [9.119, 5.24, 14.246], [8.5, 7.116, 18.882], [9.523, 0.954, 16.738], [6.258, 4.968, 14.255], [2.634, 1.65, 16.836], [2.959, 7.832, 17.137], [5.721, 6.648, 20.023]]}, "notes_on_the_results": {"known_limit": "Where our DFT code holds a lanthanide's 4f shell in the core, it uses pslibrary's PAW files with an added f projector. That projector was set by agreement with VASP, so a repeat in VASP isn't wholly independent. "}, "run_times": ["melt and quench of 2 cells with the learned potential PET-MAD, 64 runs (170 atoms): 2,180 to 5,684 s each on 4 vCPUs (AMD EPYC, Intel Xeon).", "r²SCAN relaxation in our DFT code, 128 runs (170 atoms): 143 to 1,262 s each on 16 vCPUs (AMD EPYC, Intel Xeon).", "HSE06 single point in our DFT code, 4 runs (170 atoms): 430 to 771 s each on 16 vCPUs (AMD EPYC, Intel Xeon)."]}